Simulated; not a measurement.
{"formula": "Na3Pr2SmSe6", "space_group": "C2/m", "property": "effective masses", "method": {"name": "r²SCAN+rVV10 without spin–orbit coupling or phonons, as the bare bands' conductivity masses, averaged over each edge's carriers at 300 K", "program": "Our DFT code and BoltzTraP2 26.3.1", "known_error": "We have no test with 4f electrons in the core, and in our tests against HSE06 with spin–orbit coupling, r²SCAN's mean masses were 8% off for the electrons of 12 semiconductors and 13% off for the holes of nine, which were mostly too light."}, "notes": ["A carrier's mass is the harmonic mean over directions.", "The distance to the next band is the least at one k-point, among the states within 0.1 eV of the edge.", "Real 4f levels, which are left out, can lie within the gap, and then take the place of a band edge.", "Coordinates of k are in the reciprocal axes of the conventional cell.", "The remaining notes are on the crystal's structure and ground state.", "Pr and Sm are calculated as trivalent, with their 4f electrons held in the core, so those moments and levels are left out. Their PAW files are pslibrary's, regenerated with an added f projector that was set by agreement with VASP.", "Sm's empty 4f level may really lie below the conduction band, and narrow the gap.", "The gap in r²SCAN+rVV10 is usually too narrow, unless a real 4f level lies inside it."], "values": {"electron_mass_mₑ": 0.49, "electron_masses_by_direction_mₑ": {"along b": 0.44, "along a": 0.45, "normal to the ab plane": 0.61}, "electron_density_of_states_mass_mₑ": 1.2, "effective_density_of_conduction_states_at_300_K_per_cm3": 3.4e+19, "conduction_bottom_at": "zone-boundary point k = (0, 1, 0)", "distance_to_the_next_conduction_band_eV": 0.41, "hole_mass_mₑ": 1.1, "hole_masses_by_direction_mₑ": {"normal to the ab plane": 0.66, "along b": 1.6, "along a": 1.6}, "hole_density_of_states_mass_mₑ": 3.3, "effective_density_of_valence_states_at_300_K_per_cm3": 1.5e+20, "valence_top_at": "near k = (0.16, 0.12, −0.05)", "distance_to_the_next_valence_band_eV": 0.0}, "structure": {"cell": {"a": 7.364, "b": 12.753, "c": 7.307, "beta": 109.63}, "sites": [["Na", "2a", 0, 0, 0], ["Na", "4g", 0, 0.3327, 0], ["Pr", "4h", 0, 0.1666, 0.5], ["Sm", "2d", 0, 0.5, 0.5], ["Se", "4i", 0.252, 0, 0.7402], ["Se", "8j", 0.2443, 0.3359, 0.7408]], "relaxed_in": "r²SCAN+rVV10", "starting_structure": "a calculated one from the Alexandria database"}, "ground_state": {"method": "r²SCAN+rVV10", "program": "our DFT code", "energy_above_hull_meV_per_atom": 1, "magnetic_order_without_4f_moments": "none"}, "notes_on_the_results": {"notes": ["The valence band comes within 0.02 eV of its top at a point near k = (0, 0.4, 0) too."]}, "run_times": {"this_property": ["Our DFT code, r²SCAN+rVV10 single point with band energies, 6 runs (12 atoms, 30 k-points): from 9 s (bands at 63 k-points) to 45 s (bands at 285 k-points) on 16 vCPUs (Intel Xeon), summing to 2.5 min.", "Our DFT code, r²SCAN+rVV10 single point with band energies (12 atoms, 30 k-points, bands at 1 k-point): 16 s on 4 vCPUs (Intel Xeon).", "BoltzTraP2, band interpolation and Boltzmann transport (12 atoms, 6 bands, 704 irreducible k-points): 24 s on 4 vCPUs (Intel Xeon).", "Together these used 42 vCPU-minutes."]}}